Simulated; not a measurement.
{"formula": "Sn2TeS3", "space_group": "C2/m", "property": "Mössbauer parameters", "of": {"nucleus": "119Sn"}, "method": {"name": "r²SCAN+rVV10", "program": "dft", "known_error": "In our tests its isomer shifts missed 27 measured ones by 0.12 mm/s on average, and its splittings were typically a quarter off, and too large for tin(II)."}, "notes": ["The parameters are for atoms at rest. Velocities are for the γ ray of 23.87 keV. The splitting has the sign of eQVzz, for the excited level's tabulated quadrupole moment Q of −132 mb (Stone, IAEA, INDC(NDS)-0833, 2021). A site's number counts its element's sites in the structure's order.", "The isomer shift is against CaSnO₃ or SnO₂, from the density at the nucleus by a straight line that is fitted to the measured shifts of 27 sites. How well it ranks similar crystals hasn't been tested.", "Spin–orbit coupling is left out, which can move the gradients at and beside Sn and Te. In our tests it moved some heavy elements' by next to nothing, and Bi's in Bi₂Se₃ by over half.", "Where the asymmetry is near 1, the signs and Vzz's axis say little.", "The remaining notes are on the crystal's structure and ground state.", "Without spin–orbit coupling, a narrow gap in r²SCAN+rVV10 of a compound of Sb, Te, Hg or Tl can be too wide as well as too narrow."], "caution": "The crystal's structure or ground state is in some doubt; see the notes after the results.", "structure": {"cell": {"a": 12.514, "b": 7.539, "c": 9.026, "beta": 133.59}, "sites": [["Sn", "4g", 0, 0.2456, 0], ["Sn", "4i", 0.2509, 0, 0.4963], ["Te", "4i", 0.4339, 0, 0.1658], ["S", "4i", 0.0287, 0, 0.8306], ["S", "8j", 0.2196, 0.2469, 0.6673]], "relaxed_in": "r²SCAN+rVV10", "starting_structure": "a calculated one from the Open Quantum Materials Database"}, "values": {"sites": {"Sn1": {"isomer_shift_mm_per_s": 1.3, "quadrupole_splitting_mm_per_s": -0.27, "Vzz_1e21_V_per_m2": 3.22, "asymmetry": 0.16, "Vzz_axis": "towards a neighbouring S"}, "Sn2": {"isomer_shift_mm_per_s": 1.25, "quadrupole_splitting_mm_per_s": 0.25, "Vzz_1e21_V_per_m2": -2.59, "asymmetry": 0.97, "Vzz_axis": "along its bonds to S and Te"}}, "mean_isomer_shift_mm_per_s": 1.28}, "ground_state": {"method": "r²SCAN+rVV10", "program": "dft", "energy_above_hull_meV_per_atom": 40, "magnetic_order": "none"}, "notes_on_the_results": {"notes": ["By Löwdin's projections, Sn1's valence shell holds 1.24 s and 2.10 p electrons, of which the p orbital along the axis of Vzz holds 0.67 electrons, and the two across it 0.72 each on average; Sn2's valence shell holds 1.22 s and 2.04 p electrons, of which the p orbital along the axis of Vzz holds 0.71 electrons, and the two across it 0.66 each on average. These counts move charge from anions to cations, so they compare only between sites with like neighbours, and to about 0.03 electron. In our tests an imbalance of under 0.2 electron followed the gradient poorly. In a few test crystals an s electron was worth about +3.6 mm/s of shift, and a p electron −0.4.", "The remaining notes are on the crystal's structure and ground state.", "The crystal's relaxation moved far from the starting structure.", "The crystal's relaxation began in space group P-1 with 12 atoms in the primitive cell, and ended within 0.03 Å of the higher symmetry of space group C2/m."]}, "run_times": {"this_property": ["r²SCAN+rVV10 single point with electric field gradients (12 atoms, 5×5×5 k-mesh): 11 s on 16 vCPUs (AMD EPYC).", "r²SCAN+rVV10 single point (12 atoms, 5×5×5 k-mesh): 16 s on 16 vCPUs (AMD EPYC).", "Together these used 7.2 vCPU-minutes."]}}